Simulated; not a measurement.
{"formula": "Rb3PS4", "space_group": "Pnma", "property": "phonon spectrum", "method": {"name": "harmonic phonons by finite displacements in r²SCAN+rVV10", "program": "The DFT code for the forces and phonopy 4.13 for the interpolation, with our own scripts for the force constants and sums", "known_error": "In our tests of r²SCAN on insulators without moments, the highest optical frequency at Γ, without any longitudinal shift, was typically 1.3% from the measured one (91 crystals) and the entropy at 298 K 1.2% (62), with nine in ten within about 6 and 4%, but one soft polar mode was 30% too low."}, "notes": ["The force constants are from frozen waves at 8 distinct wavevectors, on a superlattice that is at least 18 Å across.", "The LO–TO splitting is from Born charges and ε∞ found by perturbation theory with r²SCAN.", "The optical frequencies at Γ are without the shift of the longitudinal modes.", "The sums over the modes are given whether or not the crystal survives to each temperature, and leave out anharmonicity and thermal expansion.", "An instability between the calculated wavevectors could be missed, as could a weak one to a uniform strain.", "The Debye temperature is that of a Debye spectrum with the same mean frequency, and can lie far from the usual one, which rests on the sound waves.", "The dispersion's lines are in the reciprocal axes of the conventional cell, and run from Γ up to the wave that doubles the primitive cell. A point with * is interpolated, which is least sure for the lowest branches, and can make a real mode imaginary. At ζ = 0 the longitudinal modes have their shift for that direction. Only the lowest and the highest modes are listed, and … stands for the rest.", "Wavevectors q are in the reciprocal axes of the conventional cell.", "The remaining notes are on the crystal's structure and ground state.", "The gap in r²SCAN+rVV10 is typically 20 to 30% too narrow, by our tests."], "caution": "The crystal's structure or ground state is in some doubt; see the notes after the results.", "values": {"has_imaginary_modes": false, "highest_frequency_cm-1": 571, "optical_frequencies_at_gamma_cm-1": [23, 30, 36, 44, 47, 49, 51, 51, 52, 52, 54, 57, 59, 60, 63, 64, 66, 66, 68, 71, 71, 72, 72, 73, 74, 77, 79, 80, 82, 84, 87, 88, 89, 90, 92, 97, 101, 106, 106, 106, 108, 110, 112, 113, 116, 117, 118, 120, 120, 126, 132, 134, 137, 139, 139, 140, 140, 199, 200, 201, 201, 207, 207, 208, 210, 264, 265, 265, 265, 266, 267, 267, 270, 271, 271, 272, 275, 420, 420, 420, 420, 529, 530, 537, 537, 541, 542, 542, 545, 551, 555, 557, 563], "highest_longitudinal_frequency_at_gamma_cm-1": 571, "frequencies_at_zone_boundary_cm-1": {"q = (1/2, 0, 1/2)": [20, 20, 38, 38, 40, 40, 45, 45, 52, 52, 52, 52, 59, 59, 60, 60, 62, 62, 64, 64, 68, 68, 71, 71, 77, 77, 78, 78, 80, 80, 81, 81, 88, 88, 88, 88, 90, 90, 93, 93, 101, 101, 104, 104, 115, 115, 117, 117, 118, 118, 121, 121, 132, 132, 135, 135, 138, 138, 140, 140, 201, 201, 201, 201, 207, 207, 208, 208, 264, 264, 265, 265, 266, 266, 268, 268, 272, 272, 273, 273, 420, 420, 420, 420, 529, 529, 531, 531, 543, 543, 549, 549, 559, 559, 566, 566], "q = (1/2, 0, 0)": [22, 22, 32, 32, 35, 35, 42, 42, 52, 52, 54, 54, 55, 55, 62, 62, 62, 62, 64, 64, 69, 69, 70, 70, 70, 70, 76, 76, 77, 77, 83, 83, 88, 88, 88, 88, 93, 93, 94, 94, 100, 100, 106, 106, 112, 112, 117, 117, 119, 119, 124, 124, 133, 133, 136, 136, 139, 139, 141, 141, 200, 200, 201, 201, 207, 207, 208, 208, 264, 264, 265, 265, 266, 266, 269, 269, 272, 272, 273, 273, 420, 420, 420, 420, 533, 533, 537, 537, 543, 543, 545, 545, 560, 560, 561, 561], "q = (0, 0, 1/2)": [22, 22, 30, 30, 37, 37, 42, 42, 48, 48, 53, 53, 58, 58, 59, 59, 62, 62, 62, 62, 69, 69, 70, 70, 71, 71, 72, 72, 80, 80, 81, 81, 86, 86, 92, 92, 93, 93, 98, 98, 104, 104, 109, 109, 113, 113, 116, 116, 121, 121, 122, 122, 129, 129, 134, 134, 138, 138, 141, 141, 199, 199, 201, 201, 207, 207, 209, 209, 264, 264, 265, 265, 267, 267, 269, 269, 271, 271, 274, 274, 420, 420, 420, 420, 528, 528, 536, 536, 543, 543, 550, 550, 559, 559, 564, 564], "q = (0, 1/2, 1/2)": [28, 28, 30, 30, 40, 40, 43, 43, 46, 46, 48, 48, 56, 56, 60, 60, 62, 62, 68, 68, 70, 70, 71, 71, 73, 73, 77, 77, 81, 81, 82, 82, 85, 85, 88, 88, 90, 90, 94, 94, 104, 104, 108, 108, 112, 112, 115, 115, 118, 118, 123, 123, 133, 133, 137, 137, 138, 138, 140, 140, 199, 199, 201, 201, 208, 208, 208, 208, 264, 264, 266, 266, 267, 267, 267, 267, 272, 272, 274, 274, 420, 420, 420, 420, 529, 529, 535, 535, 541, 541, 546, 546, 560, 560, 567, 567], "q = (0, 1/2, 0)": [28, 28, 29, 29, 36, 36, 41, 41, 45, 45, 52, 52, 56, 56, 56, 56, 60, 60, 66, 66, 66, 66, 72, 72, 72, 72, 77, 77, 80, 80, 82, 82, 83, 83, 91, 91, 93, 93, 94, 94, 101, 101, 105, 105, 110, 110, 115, 115, 120, 120, 120, 120, 134, 134, 137, 137, 140, 140, 146, 146, 200, 200, 201, 201, 207, 207, 208, 208, 265, 265, 266, 266, 266, 266, 268, 268, 272, 272, 274, 274, 420, 420, 420, 420, 530, 530, 538, 538, 540, 540, 545, 545, 557, 557, 568, 568], "q = (1/2, 1/2, 0)": [30, 30, 30, 30, 43, 43, 43, 43, 45, 45, 45, 45, 59, 59, 59, 59, 65, 65, 65, 65, 69, 69, 69, 69, 76, 76, 76, 76, 80, 80, 80, 80, 82, 82, 82, 82, 95, 95, 95, 95, 106, 106, 106, 106, 115, 115, 115, 115, 122, 122, 122, 122, 133, 133, 133, 133, 139, 139, 139, 139, 200, 200, 200, 200, 208, 208, 208, 208, 265, 265, 265, 265, 267, 267, 267, 267, 273, 273, 273, 273, 420, 420, 420, 420, 534, 534, 534, 534, 542, 542, 542, 542, 563, 563, 563, 563], "q = (1/2, 1/2, 1/2)": [31, 31, 31, 31, 42, 42, 42, 42, 50, 50, 50, 50, 57, 57, 57, 57, 62, 62, 62, 62, 72, 72, 72, 72, 75, 75, 75, 75, 79, 79, 79, 79, 91, 91, 91, 91, 97, 97, 97, 97, 104, 104, 104, 104, 112, 112, 112, 112, 120, 120, 120, 120, 132, 132, 132, 132, 139, 139, 139, 139, 201, 201, 201, 201, 208, 208, 208, 208, 265, 265, 265, 265, 267, 267, 267, 267, 273, 273, 273, 273, 420, 420, 420, 420, 530, 530, 530, 530, 543, 543, 543, 543, 564, 564, 564, 564]}, "dispersion_cm-1": {"(ζ, 0, 0)": {"ζ = 0": [0, 0, 0, 23, 30, 36, 44, 47, 49, 51, 51, 52, 53, 54, 57, 59, 60, "…", 545, 555, 557, 563, 565], "ζ = 1/4*": [15, 16, 23, 30, 31, 35, 44, 46, 46, 50, 52, 53, 55, 57, 57, "…", 545, 556, 558, 562, 564], "ζ = 1/2": [22, 22, 32, 32, 35, 35, 42, 42, 52, 52, 54, 54, 55, 55, 62, 62, 62, 62, 64, 64, 69, 69, 70, 70, 70, 70, 76, 76, 77, 77, "…", 537, 537, 543, 543, 545, 545, 560, 560, 561, 561]}, "(0, ζ, 0)": {"ζ = 0": [0, 0, 0, 23, 30, 36, 47, 49, 51, 51, 52, 52, 52, 54, 57, 60, 60, "…", 551, 555, 557, 563, 571], "ζ = 1/4*": [14, 15, 23, 28, 34, 37, 42, 45, 45, 48, 51, 52, 53, 55, 57, "…", 549, 556, 557, 565, 571], "ζ = 1/2": [28, 28, 29, 29, 36, 36, 41, 41, 45, 45, 52, 52, 56, 56, 56, 56, 60, 60, 66, 66, 66, 66, 72, 72, 72, 72, 77, 77, 80, 80, 82, 82, "…", 538, 538, 540, 540, 545, 545, 557, 557, 568, 568]}, "(0, 0, ζ)": {"ζ = 0": [0, 0, 0, 23, 30, 36, 44, 48, 49, 51, 51, 52, 52, 54, 57, 59, 60, "…", 551, 555, 557, 563, 568], "ζ = 1/4*": [14, 16, 27, 27, 30, 37, 42, 43, 49, 50, 51, 54, 55, 55, 56, "…", 551, 556, 560, 562, 567], "ζ = 1/2": [22, 22, 30, 30, 37, 37, 42, 42, 48, 48, 53, 53, 58, 58, 59, 59, 62, 62, 62, 62, 69, 69, 70, 70, 71, 71, 72, 72, 80, 80, "…", 536, 536, 543, 543, 550, 550, 559, 559, 564, 564]}}, "density_of_states": {"bin_width_cm-1": 40, "percent_of_modes": [6, 25, 21, 11, 1, 7, 12, 0, 0, 0, 4, 0, 0, 10, 3]}, "mean_frequency_cm-1": 189, "mean_frequency_by_element_cm-1": {"Rb": 74, "P": 408, "S": 220}, "debye_temperature_of_the_mean_frequency_K": 362, "widest_gap_cm-1": 145, "branch_groups": [{"branches": 60, "range_cm-1": [0, 154], "kinetic_energy_percent": {"Rb": 59, "S": 36}}, {"branches": 8, "range_cm-1": [199, 210], "kinetic_energy_percent": {"S": 97}}, {"branches": 12, "range_cm-1": [264, 275], "kinetic_energy_percent": {"S": 85, "P": 14}}, {"branches": 4, "range_cm-1": [420, 421], "kinetic_energy_percent": {"S": 100}}, {"branches": 12, "range_cm-1": [528, 571], "kinetic_energy_percent": {"P": 64, "S": 36}}], "zero_point_energy_meV_per_atom": 35.1, "vibrational_free_energy_meV_per_atom": {"50 K": 34, "100 K": 28, "200 K": 4, "298 K": -30, "600 K": -175, "1000 K": -426}, "vibrational_entropy_J_per_K_mol_atoms": {"50 K": 6.9, "100 K": 16.0, "200 K": 28.7, "298 K": 37.3, "600 K": 53.8, "1000 K": 66.3}, "isochoric_heat_capacity_J_per_K_mol_atoms": {"50 K": 10.1, "100 K": 15.9, "200 K": 20.6, "298 K": 22.5, "600 K": 24.2, "1000 K": 24.7}, "isochoric_specific_heat_at_298_K_J_per_g_K": 0.434, "mean_on_site_force_constant_N_per_m": {"Rb": 32, "P": 371, "S": 130}, "rms_displacement_along_one_axis_at_298_K_Å": {"Rb": 0.173, "P": 0.124, "S": 0.151}, "rms_displacement_along_one_axis_at_0_K_Å": {"Rb": 0.057, "P": 0.05, "S": 0.062}, "rms_displacement_by_axis_at_298_K_Å": {"Rb": {"a": 0.161, "b": 0.195, "c": 0.16}, "P": {"a": 0.117, "b": 0.138, "c": 0.116}, "S": {"a": 0.144, "b": 0.163, "c": 0.147}}}, "structure": {"cell": {"a": 9.243, "b": 10.911, "c": 9.225}, "sites": [["Rb", "4c", 0.1547, 0.25, 0.0912], ["Rb", "8d", 0.0401, 0.5401, 0.2949], ["P", "4c", 0.223, 0.25, 0.5207], ["S", "4c", 0.0184, 0.25, 0.4318], ["S", "4c", 0.2096, 0.25, 0.7422], ["S", "8d", 0.1709, 0.5948, 0.9551]], "relaxed_in": "r²SCAN+rVV10", "starting_structure": "a measured one from the Crystallography Open Database"}, "ground_state": {"method": "r²SCAN+rVV10", "program": "dft", "energy_above_hull_meV_per_atom": 0, "magnetic_order": "none"}, "notes_on_the_results": {"notes": ["The zone's boundary is listed only where a wave doubles the cell. The softest mode there has 77% of its kinetic energy on Rb and 20% on S, and moves the atoms mostly along b. Rb moves furthest.", "The remaining notes are on the crystal's structure and ground state.", "Learned potentials relaxed some other structures of this formula and put them higher, and DFT didn't calculate them, so one may still be lower."]}, "run_times": {"this_property": ["r²SCAN+rVV10 single point (32 atoms, 16 k-points): 31 s on 4 vCPUs (AMD EPYC).", "r²SCAN+rVV10 single point, 118 runs: from 13 s (32 atoms, 16 k-points) to 41 s (64 atoms, 8 k-points) on 16 vCPUs (AMD EPYC), summing to 51 min.", "r²SCAN DFPT permittivity and Born charges with their ground state (32 atoms, 3×3×3 k-mesh, further k-points of its own for the field's response): 43 s on 16 vCPUs (AMD EPYC).", "phonopy, phonon spectrum and thermal properties from given force constants (32 atoms): 5 s on 4 vCPUs (AMD EPYC).", "phonopy, phonon density of states from given force constants (32 atoms): 2 s on 4 vCPUs (AMD EPYC).", "phonopy, phonon dispersion from given force constants (32 atoms): 2 s on 4 vCPUs (AMD EPYC).", "Together these used 14 vCPU-hours."]}}